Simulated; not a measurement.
{"material": "amorphous Zn₅₁Ge₃₀W₁₉ oxide", "nominal_atomic_percent": {"Ge": 11.19, "O": 62.69, "W": 7.09, "Zn": 19.03}, "how_its_cells_were_made": "The learned potential PET-MAD-S 1.6 cooled 6 melts of about 99 atoms (starting temperature 3000 to 3400 K) at 65 to 75 K/ps, with its pressure corrected to DFT's, to 45% of their starting temperature, and then to 300 K in a few ps. VASP, in r²SCAN+rVV10 without spin, then relaxed each glass's atoms and volume at 0 K. Springs kept the hot anions from pairing. So fast a quench leaves more disorder than a real glass has, and the composition may really crystallise or unmix.", "cell": "Number 5 of 6. One cell's values scatter about the glass's.", "atoms_in_the_cell": {"Ge": 11, "O": 62, "W": 7, "Zn": 19}, "structure": {"method": "A learned potential's quench, last relaxed in r²SCAN+rVV10 by our DFT code.", "cubic_cell_side_angstrom": 10.733, "positions_angstrom": {"Ge": [[6.76, 0.54, 7.34], [0.89, 2.51, 0.43], [10.12, 2.68, 3.37], [1.32, 3.79, 5.67], [8.51, 8.96, 6.17], [4.45, 5.47, 6.88], [7.18, 6.56, 7.82], [6.64, 7.64, 3.92], [0.26, 6.03, 8.73], [3.95, 10.56, 7.91], [8.94, 4.09, 1.1]], "O": [[9.45, 5.22, 8.44], [10.01, 7.18, 3.49], [10.42, 4.36, 2.68], [5.01, 6.99, 4.07], [3.0, 7.67, 9.54], [3.0, 9.46, 6.97], [8.41, 7.72, 7.41], [3.15, 4.91, 2.82], [5.64, 6.89, 7.04], [5.63, 3.91, 2.51], [0.22, 3.99, 7.06], [8.3, 10.52, 6.94], [6.79, 8.42, 2.39], [7.45, 4.98, 7.08], [0.37, 1.89, 2.09], [5.03, 2.72, 0.39], [3.78, 10.53, 9.67], [1.23, 0.76, 0.12], [5.11, 4.36, 5.69], [2.37, 3.41, 0.68], [8.43, 3.02, 2.46], [9.31, 1.36, 4.3], [1.68, 7.75, 3.86], [9.07, 9.61, 2.71], [7.84, 0.77, 1.13], [3.37, 10.43, 2.13], [3.55, 2.13, 2.75], [9.1, 4.04, 5.12], [10.02, 9.15, 5.34], [1.27, 2.44, 9.18], [0.79, 2.5, 4.63], [4.5, 4.61, 8.44], [1.78, 5.35, 9.38], [4.24, 5.23, 0.34], [8.62, 2.49, 7.54], [4.0, 1.59, 7.86], [4.44, 9.45, 4.37], [6.63, 1.21, 8.93], [0.66, 0.76, 7.15], [7.55, 3.59, 10.68], [3.63, 1.16, 5.06], [6.36, 1.61, 6.01], [0.85, 9.63, 9.13], [3.67, 7.74, 1.29], [3.29, 6.7, 6.42], [2.79, 3.69, 6.58], [0.66, 9.01, 1.65], [8.52, 5.74, 1.4], [0.65, 7.09, 7.38], [5.53, 9.96, 7.34], [1.45, 6.3, 1.12], [1.1, 5.27, 4.82], [0.96, 10.33, 3.89], [7.41, 6.11, 4.23], [6.92, 6.34, 9.53], [10.35, 7.04, 10.0], [6.04, 9.74, 0.41], [9.59, 0.84, 9.39], [10.18, 3.46, 0.01], [8.67, 8.9, 0.08], [7.09, 8.84, 5.13], [5.98, 0.87, 3.25]], "W": [[3.89, 3.62, 1.84], [9.06, 4.05, 6.92], [10.64, 8.85, 3.34], [2.9, 6.47, 0.14], [0.54, 0.71, 8.92], [4.28, 0.36, 3.63], [7.61, 9.74, 1.26]], "Zn": [[4.13, 9.45, 0.47], [5.87, 4.63, 9.99], [4.84, 1.51, 9.74], [1.51, 6.94, 5.64], [8.5, 6.8, 10.55], [8.21, 2.17, 9.56], [3.47, 7.85, 3.25], [0.1, 0.58, 5.33], [5.72, 5.05, 4.05], [10.71, 8.77, 10.64], [7.48, 1.36, 4.5], [1.92, 8.34, 8.08], [1.21, 5.7, 2.95], [4.5, 8.34, 6.1], [2.62, 3.73, 8.55], [4.5, 2.55, 6.2], [6.69, 2.38, 1.55], [1.44, 0.2, 2.03], [9.04, 5.52, 3.51]]}}, "density": {"method": "The volume that VASP's r²SCAN+rVV10 gave after the learned potential's quench.", "known_error": "It was 4% from the measured density (root mean square) in 45 oxide glasses and dense films.", "g_per_cm3": 5.8}, "thermal_conductivity": {"method": "Calculated by the harmonic theory of Allen and Feldman, in r²SCAN+rVV10 without spin, by our plane-wave PAW DFT code. That relaxed the cell's atoms again at its volume, to 0.003 eV/Å, and found its force constants by perturbation theory, at 500 eV and Γ. They were interpolated to 4×4×4 wavevectors, with the long-ranged forces of the Born charges. A mode's diffusivity sums its couplings to the others by the heat flux, and we gave that sum's delta function a Gaussian's standard deviation of 1 meV, which is four spacings of the lower half of the modes. The modes have Bose–Einstein statistics, and the structure is frozen at every temperature. Anharmonicity, the long free paths of sound waves, any electrons' heat and a film's interfaces are left out.", "known_error": "It usually reads low, and it failed its check on films. For about 55 bulk oxide glasses at room temperature, it gave a median 0.8 of the measured value, and 0.65 to 1.1 for eight in ten. About a quarter of those were measured as diffusivities, which we multiplied by our own heat capacities. For 19 oxide and nitride films the median was 0.8 too, but that range was 0.5 to 1.6, and it predicted the changes between one laboratory's films no better than assuming none. In–Zn and In–Ga–Zn oxides read 0.45 to 0.75, and no oxide of Hf or Zr could be checked. Other temperatures are nearly unchecked, and the cold values can be much lower still, as Si₃N₄'s was at 100 K.", "at_300_k_w_per_m_k": 0.717, "along_x_y_and_z_at_300_k_w_per_m_k": [0.681, 0.746, 0.724], "by_temperature_w_per_m_k": {"100 K": 0.44, "150 K": 0.555, "200 K": 0.628, "250 K": 0.679, "300 K": 0.717, "400 K": 0.765, "500 K": 0.793, "600 K": 0.811}}, "dielectric_response": {"method": "Perturbation theory in r²SCAN+rVV10 by our DFT code, on a shifted 2×2×2 mesh, with the ions' part from the harmonic modes at Γ. One soft mode can dominate that part in a cell.", "known_error": "These weren't themselves checked against measurements. In 356 oxide cells both constants were a median 2% above those of a method in VASP, whose static constant erred by about 25% against measured oxides. That one was 1.6 to 1.8 times too high for five of nine films with much La or Zr, and only 0.4 to 0.6 of the four highest measured constants, those of Nb₂O₅, SrTa₂O₆, LaLuO₃ and a bismuth borate.", "electronic_dielectric_constant": 3.8, "static_dielectric_constant": 16.2, "mean_born_charges_e": {"Ge": 3.51, "O": -1.96, "W": 5.52, "Zn": 2.34}}, "run_times": ["r²SCAN+rVV10 relaxation, perturbation theory with a field and Allen–Feldman sums in our DFT code (99 atoms): 582 s on 16 vCPUs (AMD EPYC)."]}